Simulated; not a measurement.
{"formula": "Ga2SbSe4", "space_group": "P4/nnc", "property": "refractive index and optical absorption", "method": {"name": "r²SCAN+rVV10 by independent particles, moved to HSE06's gap, without excitons, local fields, phonons or spin–orbit coupling", "program": "dft", "known_error": "In our tests on 54 crystals with direct gaps over 1.2 eV, it missed the refractive index measured below the gap by 3% on average, while Abbe numbers were about a quarter too high, and absorption near the edge was often only half the measured."}, "notes": ["If p, d or f levels of Sb form a band edge, spin–orbit coupling mixes them, which can brighten a weak or forbidden transition, though not one that parity forbids.", "The onsets share the error of HSE06's gap. In our tests on 150 semiconductors to which it gave 1 to 4 eV, HSE06 missed the measured gap by 0.3 eV on average, and was up to about 1 eV too narrow in ionic ones.", "The remaining notes are on the crystal's structure and ground state.", "The gap in r²SCAN+rVV10 is typically 20 to 30% too narrow, by our tests."], "caution": "Some of these results are doubtful; see the notes after them.", "structure": {"origin_choice": 2, "cell": {"a": 7.666, "c": 12.523}, "sites": [["Ga", "4c", 0.25, 0.75, 0.75], ["Ga", "4d", 0.25, 0.75, 0], ["Sb", "4e", 0.25, 0.25, 0.128], ["Se", "16k", 0.0746, 0.585, 0.126]], "relaxed_in": "r²SCAN+rVV10", "starting_structure": "a guess, made by putting other elements into another crystal's structure, and relaxing or resizing it with learned potentials"}, "values": {"refractive_index_at_long_wavelengths": 2.94, "electronic_permittivity": 8.64, "refractive_index_at_589_nm": 3.33, "refractive_index_at_589_nm_by_polarisation": {"across c": 3.43, "along c": 3.1}, "birefringence_at_long_wavelengths": 0.194, "birefringence_at_589_nm": 0.338, "abbe_number": null, "onset_of_direct_absorption_at_1_per_μm_eV": 2.68, "onset_above_band_gap_eV": 0.2, "onset_of_direct_absorption_at_10_per_μm_eV": 2.75, "direct_absorption_at_589_nm_per_μm": 0, "efficiency_of_an_ideal_solar_cell_0.5_μm_thick_by_direct_absorption_percent": 9.6}, "ground_state": {"method": "r²SCAN+rVV10", "program": "dft", "energy_above_hull_meV_per_atom": 0, "magnetic_order": "none"}, "notes_on_the_results": {"notes": ["Every transition is moved up by 0.44 eV, which makes the least direct gap 2.48 eV, as in HSE06. That is also its band gap.", "The transition across r²SCAN+rVV10's least direct gap, at A, is weak: its Kane energy 2|p|²/m is 0.19 eV, as a mean over polarisations (0.28 across c and 0.00 along c). Several states lie at each end, and the Kane energy is summed over those at one end. The first transition at that point whose mean Kane energy is 1 eV or more lies 0.09 eV higher.", "The polarisations' onsets lie close together: their spread, from where one reaches 1 per μm to where all do, is 0.06 eV.", "Up to 9 eV, the mean ε₂, smoothed by 0.1 eV, has peaks of 17 at 4.1 eV and 7.5 at 7.5 eV.", "The mean index rises by 0.4970 from 656 to 486 nm, for an Abbe number of 4.7, which doesn't count, since the crystal absorbs at or near those wavelengths.", "Sunlight (AM1.5G) offers 6.4 mA/cm² above the band gap of 2.48 eV, of which a film 500 nm thick on a mirror, with no reflection at its front, absorbs 4.8. With only the radiative loss of a perfect absorber with that gap, a film's efficiency would be 9.6%.", "Spin–orbit coupling, which is left out, narrows the least direct gap by 0.06 eV, and may move the onsets by as much."]}, "run_times": {"this_property": ["HSE06 single point with band energies (28 atoms, 18 k-points, bands at 6 k-points): 44 s on 32 vCPUs (AMD EPYC).", "r²SCAN+rVV10 single point with independent-particle optics (28 atoms, 36 k-points, 18-point k-mesh for the optics, 342 bands, k·p interpolation between the k-points): 3.6 min on 4 vCPUs (Intel Xeon).", "r²SCAN+rVV10 single point with independent-particle optics (28 atoms, 36 k-points, 1 k-point for the optics, 50 empty bands): 22 s on 16 vCPUs (AMD EPYC).", "Together these used 44 vCPU-minutes."]}}